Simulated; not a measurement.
{"formula": "Hf5Fe3", "space_group": "P4/mmm", "property": "electric field gradients and quadrupole couplings", "method": {"name": "r²SCAN", "program": "dft", "known_error": "In our tests on 74 crystals, none a known magnet or with a U, 83 quadrupole couplings lay typically 10% from the measured ones, but small ones can be far off, and in four salts with nearly degenerate d orbitals Fe's Mössbauer splittings were mostly 1.6 to 3 times too large."}, "notes": ["The gradients are for atoms at rest. Vzz is the tensor's principal value of largest size. A coupling is the size of eQVzz/h, for the isotope's tabulated quadrupole moment Q (Stone, IAEA, INDC(NDS)-0833, 2021). A site's number counts its element's sites in the structure's order.", "Spin–orbit coupling is left out, which can move the gradients at and beside Hf. In our tests it moved some heavy elements' by next to nothing, and Bi's in Bi₂Se₃ by over half.", "The gradients are those of the magnetic state, whose order, uneven filling of the orbitals or slight distortion can give a site a gradient or an asymmetry that the structure's symmetry forbids. Where it makes a site's atoms differ, the largest is given. An NQR line leaves out the hyperfine field of that order, which would split it.", "The remaining notes are on the crystal's structure and ground state.", "r²SCAN puts the magnetic metals Cr, Fe and Co too low in energy beside many of their compounds, so one that has been made can seem unstable, most of all where that element is among its competing phases.", "r²SCAN can give a metal moments that are too large, or that the real one lacks, and can choose the wrong order."], "caution": "Some of these results are doubtful; see the notes after them.", "structure": {"cell": {"a": 3.179, "c": 13.815}, "sites": [["Hf", "1a", 0, 0, 0], ["Hf", "2g", 0, 0, 0.224], ["Hf", "2h", 0.5, 0.5, 0.3878], ["Fe", "1b", 0, 0, 0.5], ["Fe", "2h", 0.5, 0.5, 0.1157]], "relaxed_in": "r²SCAN", "starting_structure": "a calculated one from the Alexandria database"}, "values": {"sites": {"Hf1": {"Vzz_1e21_V_per_m2": -0.25, "asymmetry": 0.0, "Vzz_axis": "along c", "isotope": "177Hf", "quadrupole_coupling_size_MHz": 20.5, "highest_NQR_line_MHz": 4.38}, "Hf2": {"Vzz_1e21_V_per_m2": 2.41, "asymmetry": 0.0, "Vzz_axis": "along c", "isotope": "177Hf", "quadrupole_coupling_size_MHz": 196, "highest_NQR_line_MHz": 42.1}, "Hf3": {"Vzz_1e21_V_per_m2": 3.19, "asymmetry": 0.0, "Vzz_axis": "along c", "isotope": "177Hf", "quadrupole_coupling_size_MHz": 260, "highest_NQR_line_MHz": 55.8}, "Fe1": {"Vzz_1e21_V_per_m2": -0.08, "asymmetry": 0.0}, "Fe2": {"Vzz_1e21_V_per_m2": -0.21, "asymmetry": 0.0}}}, "ground_state": {"method": "r²SCAN", "program": "dft", "energy_above_hull_meV_per_atom": 93, "magnetic_order": "ferromagnetic"}, "notes_on_the_results": {"notes": ["At Hf1, a coarser mesh of k-points changes the gradient by 11%.", "At Fe1 and Fe2, a coarser mesh of k-points may change the gradient by up to a quarter, or by 0.04 × 10²¹ V/m² where it is small."]}, "run_times": {"this_property": ["r²SCAN single point with electric field gradients, 2 runs (8 atoms, spin-polarised): 2.2 min (1,350 k-points) and 2.6 min (2,704 k-points) on 16 vCPUs (Intel Xeon)."]}}